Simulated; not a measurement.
{"formula": "MoRuB", "space_group": "Pnma", "property": "electric field gradients and quadrupole couplings", "method": {"name": "r²SCAN", "program": "dft", "known_error": "In our tests on 74 crystals, 83 quadrupole couplings of various elements lay typically 10% from the measured ones, and within 25% four times in five, though small ones can be far off."}, "notes": ["The gradients are for atoms at rest. Vzz is the tensor's principal value of largest size. A coupling is the size of eQVzz/h, for the isotope's tabulated quadrupole moment Q (Stone, IAEA, INDC(NDS)-0833, 2021)."], "caution": "Some of these results are doubtful; see the notes after them.", "structure": {"cell": {"a": 6.823, "b": 2.934, "c": 6.98}, "sites": [["Mo", "4c", 0.0246, 0.25, 0.1603], ["Ru", "4c", 0.1642, 0.25, 0.5446], ["B", "4c", 0.2543, 0.25, 0.8418]], "relaxed_in": "r²SCAN", "starting_structure": "a calculated one from the Alexandria database"}, "values": {"sites": {"Mo": {"Vzz_1e21_V_per_m2": 5.21, "asymmetry": 0.55, "isotope": "95Mo", "quadrupole_coupling_size_MHz": 2.77, "highest_NQR_line_MHz": 0.789}, "Ru": {"Vzz_1e21_V_per_m2": -8.75, "asymmetry": 0.39, "isotope": "101Ru", "quadrupole_coupling_size_MHz": 97.3, "highest_NQR_line_MHz": 28.4}, "B": {"Vzz_1e21_V_per_m2": 0.76, "asymmetry": 0.87, "Vzz_axis": "at 89° to its shortest bond (to Ru)", "isotope": "11B", "quadrupole_coupling_size_MHz": 0.749, "highest_NQR_line_MHz": 0.419}}}, "ground_state": {"method": "r²SCAN", "program": "dft", "energy_above_hull_meV_per_atom": 69, "magnetic_order": "none"}, "notes_on_the_results": {"notes": ["By Löwdin's projections, B's p orbital along the axis of Vzz holds 0.83 electrons, and the two across it 0.88 each on average. These counts move charge from anions to cations, so they compare only between sites with like neighbours, and to about 0.03 electron. In our tests an imbalance of under 0.2 electron followed the gradient poorly.", "At Mo and Ru, a coarser mesh of k-points may change the gradient by up to a quarter, or by 0.04 × 10²¹ V/m² where it is small.", "Where the asymmetry is near 1, Vzz's sign and axis say little."]}, "run_times": {"this_property": ["r²SCAN single point with electric field gradients (12 atoms, 1,344 k-points): 12 s on 16 vCPUs (AMD EPYC).", "r²SCAN single point with electric field gradients (12 atoms, 600 k-points): 21 s on 4 vCPUs (AMD EPYC).", "r²SCAN single point (12 atoms, 600 k-points): 32 s on 4 vCPUs (AMD EPYC).", "Together these used 6.7 vCPU-minutes."]}}